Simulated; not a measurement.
{"material": "Hf0.5Zr0.5O2 with Al on 3.12% of the cation sites, Sc on 3.12% of the cation sites and compensating vacancies on 1.56% of the O sites, stress-free", "wanted": "its permittivity, stiffness and piezoelectric constants", "series": ["Hf0.5Zr0.5O2 with 1 X on cation sites, 1 Sc on cation sites and 1 anion vacancy, in a cell of 32 formula units, stress-free: the element X changes", "Hf0.5Zr0.5O2 with 1 Al on cation sites, 1 X on cation sites and 1 anion vacancy, in a cell of 32 formula units, stress-free: the element X changes", "Fluorite oxides with 1 Al on cation sites, 1 Sc on cation sites and 1 anion vacancy, in a cell of 32 formula units, stress-free: the host changes", "Hf0.5Zr0.5O2 with n Al on cation sites, n Sc on cation sites and n anion vacancies, in a cell of 32 formula units, stress-free: the number n changes"], "method": "Plane-wave PAW DFT in our DFT code, at 0 K, in a neutral periodic cell of 32 formula units, Hf15Zr15AlScO63, with a smooth cutoff centred at 570 eV (510 in HSE06). Structures were searched with the learned potential PET-MAD, and relaxed on the forces of r²SCAN+rVV10. The cations are in one fixed quasi-random arrangement. Vacancies and guest anions are on the lowest sites that a search of each stress-free phase found. The search for the tetragonal phase leans against forms in which Hf and Zr lose their eighth bond, so such a form can lie lower. The cell's edges are relaxed and its angles held, but for the monoclinic one. Values in r²SCAN, PBEsol, LDA and HSE06 are each relaxed again in that functional, on its own lattice. Gaps are between the last filled and the first empty level on four k-points that include Γ, after a search for lower electronic states. Optical permittivities and Born charges are by perturbation theory, on k-points that our DFT code refines. The ions' harmonic response, the stiffness and the Berry phases are by finite differences on the k-point (¼, ¼, ¼), and in HSE06 on those four points.", "definitions": "Permittivities are relative and at fixed strain, stiffnesses are at fixed field, and piezoelectric constants are the proper ones. All are those of one domain, with no part from moving walls, hopping defects or a change of phase. Axes 1, 2 and 3 are x, y and z, which lie along or near each cell's a, b and c. In the polar phase a is the long axis, and c points along the polarisation as counted from the fluorite structure. The tetragonal phase has a cell like the fluorite's, and its fourfold axis is that of its largest shift, which is usually a. d33f is along c, with the plane across it clamped. A mean is a third of the trace. The effective polar frequency is that at which one vibration with all the Born charges' strength would give the ions' part of the permittivity. The shifts are means along axis 3, for a field or a strain along it, and linearity is tested only there. Coordinations are Hoppe's effective ones.", "known_errors": ["Mean errors of r²SCAN+rVV10 against measurements at room temperature, with marks that were set beforehand: monoclinic and polar fluorites' static permittivity, 17% on 4 values (mark 25%); bulk yttria-stabilised zirconia's static permittivity, 21% on 4 values (mark 20%) and 44% on 1 change with doping, which misses; doped tetragonal and cubic films' static permittivity, 41% on 6 values (mark 25%), which misses; yttria-stabilised zirconia's optical permittivity, 9% on 1 value (mark 10%).", "For HfO2 and its alloys alone, the sizes were off by these amounts: static permittivity −31 to +145% (8 values).", "For ZrO2 and its alloys alone, the sizes were off by these amounts: static permittivity −11 to +27% (6 values); optical permittivity +9% (1 value).", "Laboratories differ by up to about half on these permittivities. Stiffnesses, piezoelectric constants, strained films and uncompensated vacancies weren't checked against measurements.", "Against denser k-meshes, in one or two doped cells, the semilocal permittivities, stiffnesses and e33 moved by 0.2% at most, and the shears' e by under 2%, but the one k-point splits tetragonal HfO2's two equal principal values by up to 6%.", "In 16 polar cells VASP, along our DFT code's patterns of shifts, differed on average by 2.9% in the ions' part of ε33, 3.7% in e33 and 0.6% in C33.", "In 3 doped hafnias, the standard deviation between two or three quasi-random arrangements was 0 to 2% in the monoclinic phase's mean static permittivity, 1 to 5% in the polar one's, 18 to 39% in the tetragonal one's and 7 to 43% in e33.", "In 5 doped zirconias, the standard deviation between two or three quasi-random arrangements was 0 to 1% in the monoclinic phase's mean static permittivity, 1 to 10% in the polar one's, 2 to 7% in the tetragonal one's and 3 to 32% in e33."], "doubts": ["Some of these results are doubtful; see the notes after them."], "phases": {"polar orthorhombic (Pca2₁)": {"mean_static_permittivity": {"r²SCAN+rVV10": 23.1, "r²SCAN": 23.9, "PBEsol": 24.4, "LDA": 23.0, "HSE06": 23.1}, "static_permittivity_11_22_33": {"r²SCAN+rVV10": [19.4, 24.5, 25.4], "r²SCAN": [19.8, 25.5, 26.4], "PBEsol": [20.6, 26.3, 26.4], "LDA": [19.5, 24.7, 24.8], "HSE06": [19.1, 24.4, 25.6]}, "mean_optical_permittivity": {"r²SCAN+rVV10": 4.8, "r²SCAN": 4.78, "PBEsol": 5.22, "LDA": 5.23, "HSE06": 4.46}, "e33_C_per_m2": {"r²SCAN+rVV10": -1.46, "r²SCAN": -1.36, "PBEsol": -1.41, "LDA": -1.56, "HSE06": -1.37}, "e31_C_per_m2": {"r²SCAN+rVV10": -1.67, "r²SCAN": -1.98, "PBEsol": -1.63, "LDA": -1.25, "HSE06": -2.1}, "e32_C_per_m2": {"r²SCAN+rVV10": -1.6, "r²SCAN": -1.61, "PBEsol": -1.56, "LDA": -1.52, "HSE06": -1.56}, "e15_C_per_m2": {"r²SCAN+rVV10": -0.21, "r²SCAN": -0.28, "PBEsol": -0.21, "LDA": -0.13, "HSE06": -0.32}, "e24_C_per_m2": {"r²SCAN+rVV10": 0.71, "r²SCAN": 0.69, "PBEsol": 0.75, "LDA": 0.79, "HSE06": 0.59}, "d33_pm_per_V": {"r²SCAN+rVV10": -2.1, "r²SCAN": -1.7, "PBEsol": -2.1, "LDA": -2.7, "HSE06": -1.7}, "d31_pm_per_V": {"r²SCAN+rVV10": -3.3, "r²SCAN": -4.9, "PBEsol": -3.3, "LDA": -1.5, "HSE06": -5.6}, "d32_pm_per_V": {"r²SCAN+rVV10": -2.3, "r²SCAN": -2.0, "PBEsol": -2.3, "LDA": -2.4, "HSE06": -1.7}, "d15_pm_per_V": {"r²SCAN+rVV10": -2.7, "r²SCAN": -3.9, "PBEsol": -2.9, "LDA": -1.5, "HSE06": -4.7}, "d24_pm_per_V": {"r²SCAN+rVV10": 8.5, "r²SCAN": 8.5, "PBEsol": 9.7, "LDA": 9.6, "HSE06": 7.0}, "d33f_pm_per_V": {"r²SCAN+rVV10": -3.74, "r²SCAN": -3.51, "PBEsol": -3.76, "LDA": -4.01, "HSE06": -3.49}, "C11_C22_C33_GPa": {"r²SCAN+rVV10": [351, 391, 392], "r²SCAN": [326, 389, 392], "PBEsol": [338, 374, 376], "LDA": [376, 393, 390], "HSE06": [316, 397, 398]}, "C23_C13_C12_GPa": {"r²SCAN+rVV10": [129, 105, 137], "r²SCAN": [127, 95, 126], "PBEsol": [125, 104, 134], "LDA": [134, 121, 153], "HSE06": [128, 88, 122]}, "C44_C55_C66_GPa": {"r²SCAN+rVV10": [84, 79, 117], "r²SCAN": [82, 71, 112], "PBEsol": [78, 74, 111], "LDA": [82, 83, 121], "HSE06": [85, 68, 112]}, "Hill_bulk_and_shear_moduli_GPa": {"r²SCAN+rVV10": [208, 104], "r²SCAN": [199, 100], "PBEsol": [201, 98], "LDA": [219, 105], "HSE06": [197, 101]}, "gap_eV": {"r²SCAN+rVV10": 4.15, "r²SCAN": 4.23, "PBEsol": 3.71, "LDA": 3.67, "HSE06": 5.38}, "lattice_constants_A": {"r²SCAN+rVV10": [5.245, 5.038, 5.07], "r²SCAN": [5.264, 5.048, 5.085], "PBEsol": [5.237, 5.032, 5.063], "LDA": [5.189, 4.994, 5.021], "HSE06": [5.257, 5.042, 5.078]}, "what_explains_them_in_r²SCAN+rVV10": {"volume_per_cation_site_A3": 33.49, "density_g_per_cm3": 7.942, "by_element": {"Al": {"coordination": 4.9, "bond_A": 1.881, "bader_charge_e": 2.58, "mean_born_charge_e": 3.1, "shift_against_O_pm_per_MV_per_cm": 0.71, "shift_against_O_pm_per_percent_of_strain": -1.4}, "Hf": {"coordination": 6.7, "bond_A": 2.125, "bader_charge_e": 2.73, "mean_born_charge_e": 5.21, "shift_against_O_pm_per_MV_per_cm": 0.82, "shift_against_O_pm_per_percent_of_strain": -1.01}, "Zr": {"coordination": 6.6, "bond_A": 2.139, "bader_charge_e": 2.69, "mean_born_charge_e": 5.29, "shift_against_O_pm_per_MV_per_cm": 0.91, "shift_against_O_pm_per_percent_of_strain": -1.11}, "Sc": {"coordination": 6.8, "bond_A": 2.163, "bader_charge_e": 2.14, "mean_born_charge_e": 4.02, "shift_against_O_pm_per_MV_per_cm": 0.91, "shift_against_O_pm_per_percent_of_strain": -1.08}, "O": {"coordination": 3.3, "bond_A": 2.122, "bader_charge_e": -1.36, "mean_born_charge_e": -2.61}}, "largest_shear_stress_that_the_held_shape_leaves_GPa": 1.0, "anions'_mean_polar_shift_A": 0.252, "vacancies'_and_guest_anions'_sites": [{"what": "anion vacancy", "bonded_sites": ["Al", "Hf", "Zr"], "nearest_dopant_A": 2.0}], "effective_polar_frequency_per_cm": 304, "ions'_part_of_the_permittivity_33": {"linear": 20.7, "between fields of ±1 MV/cm": 20.7}, "with_the_ions_clamped": {"e33_C_per_m2": 0.59, "C33_GPa": 439}, "ions'_part_of_e33_C_per_m2": {"linear": -2.05, "between strains of ±0.5%": -2.05}}}, "tetragonal (P4₂/nmc)": {"mean_static_permittivity": {"r²SCAN+rVV10": 37.1, "r²SCAN": 39.0, "PBEsol": 37.3, "LDA": 38.2, "HSE06": 31.6}, "static_permittivity's_principal_values": {"r²SCAN+rVV10": [19.7, 38.9, 52.8], "r²SCAN": [19.8, 39.5, 57.7], "PBEsol": [21.5, 37.8, 52.6], "LDA": [21.7, 38.1, 54.7], "HSE06": [19.8, 35.2, 39.8]}, "mean_optical_permittivity": {"r²SCAN+rVV10": 4.84, "r²SCAN": 4.81, "PBEsol": 5.27, "LDA": 5.29, "HSE06": 4.5}, "Hill_bulk_and_shear_moduli_GPa": {"r²SCAN+rVV10": [188, 59]}, "gap_eV": {"r²SCAN+rVV10": 4.56, "r²SCAN": 4.57, "PBEsol": 4.02, "LDA": 4.01, "HSE06": 5.74}, "lattice_constants_A": {"r²SCAN+rVV10": [5.172, 5.059, 5.07], "r²SCAN": [5.195, 5.072, 5.083], "PBEsol": [5.156, 5.053, 5.067], "LDA": [5.097, 5.012, 5.024], "HSE06": [5.18, 5.065, 5.078]}, "share_of_Hf_and_Zr_with_eight_bonds_of_those_that_vacancies_allow": {"r²SCAN+rVV10": 0.72, "r²SCAN": 0.57, "PBEsol": 0.57, "LDA": 0.72, "HSE06": 0.5}, "what_explains_them_in_r²SCAN+rVV10": {"volume_per_cation_site_A3": 33.17, "density_g_per_cm3": 8.019, "by_element": {"Al": {"coordination": 4.0, "bond_A": 1.811, "bader_charge_e": 2.59, "mean_born_charge_e": 3.21, "shift_against_O_pm_per_MV_per_cm": 0.89}, "Hf": {"coordination": 6.6, "bond_A": 2.128, "bader_charge_e": 2.73, "mean_born_charge_e": 5.21, "shift_against_O_pm_per_MV_per_cm": 1.75}, "Zr": {"coordination": 6.6, "bond_A": 2.148, "bader_charge_e": 2.69, "mean_born_charge_e": 5.36, "shift_against_O_pm_per_MV_per_cm": 1.87}, "Sc": {"coordination": 6.6, "bond_A": 2.161, "bader_charge_e": 2.13, "mean_born_charge_e": 3.91, "shift_against_O_pm_per_MV_per_cm": 1.33}, "O": {"coordination": 3.3, "bond_A": 2.126, "bader_charge_e": -1.37, "mean_born_charge_e": -2.63}}, "largest_shear_stress_that_the_held_shape_leaves_GPa": 0.5, "anions'_mean_tetragonal_shift_along_a_b_c_A": [0.27, 0.03, 0.03], "vacancies'_and_guest_anions'_sites": [{"what": "anion vacancy", "bonded_sites": ["Hf", "Hf", "Hf", "Sc"], "nearest_dopant_A": 2.4}], "effective_polar_frequency_per_cm": 229, "ions'_part_of_the_permittivity_33": {"linear": 42.7, "between fields of ±1 MV/cm": 42.9}}}, "monoclinic (P2₁/c)": {"mean_static_permittivity": {"r²SCAN+rVV10": 18.3, "r²SCAN": 18.7, "PBEsol": 19.6, "LDA": 18.5, "HSE06": 18.1}, "static_permittivity's_principal_values": {"r²SCAN+rVV10": [15.4, 19.3, 20.2], "r²SCAN": [15.9, 19.6, 20.6], "PBEsol": [16.5, 20.6, 21.8], "LDA": [15.5, 19.4, 20.7], "HSE06": [15.6, 18.9, 19.7]}, "mean_optical_permittivity": {"r²SCAN+rVV10": 4.67, "r²SCAN": 4.64, "PBEsol": 5.06, "LDA": 5.07, "HSE06": 4.33}, "Hill_bulk_and_shear_moduli_GPa": {"r²SCAN+rVV10": [189, 97]}, "gap_eV": {"r²SCAN+rVV10": 4.2, "r²SCAN": 4.22, "PBEsol": 3.72, "LDA": 3.69, "HSE06": 5.34}, "lattice_constants_A": {"r²SCAN+rVV10": [5.262, 5.113, 5.188], "r²SCAN": [5.293, 5.136, 5.187], "PBEsol": [5.268, 5.114, 5.176], "LDA": [5.216, 5.069, 5.142], "HSE06": [5.291, 5.138, 5.173]}, "what_explains_them_in_r²SCAN+rVV10": {"angles_deg": [90.0, 90.0, 99.5], "volume_per_cation_site_A3": 34.42, "density_g_per_cm3": 7.728, "by_element": {"Al": {"coordination": 4.9, "bond_A": 1.908, "bader_charge_e": 2.59, "mean_born_charge_e": 3.34, "shift_against_O_pm_per_MV_per_cm": 0.66}, "Hf": {"coordination": 6.7, "bond_A": 2.124, "bader_charge_e": 2.72, "mean_born_charge_e": 5.14, "shift_against_O_pm_per_MV_per_cm": 0.51}, "Zr": {"coordination": 6.6, "bond_A": 2.135, "bader_charge_e": 2.68, "mean_born_charge_e": 5.22, "shift_against_O_pm_per_MV_per_cm": 0.56}, "Sc": {"coordination": 6.5, "bond_A": 2.152, "bader_charge_e": 2.12, "mean_born_charge_e": 3.96, "shift_against_O_pm_per_MV_per_cm": 0.59}, "O": {"coordination": 3.4, "bond_A": 2.123, "bader_charge_e": -1.36, "mean_born_charge_e": -2.58}}, "largest_shear_stress_that_the_held_shape_leaves_GPa": 0.6, "vacancies'_and_guest_anions'_sites": [{"what": "anion vacancy", "bonded_sites": ["Al", "Hf", "Zr"], "nearest_dopant_A": 2.0}], "effective_polar_frequency_per_cm": 347, "ions'_part_of_the_permittivity_33": {"linear": 14.4, "between fields of ±1 MV/cm": 14.4}}}}, "changes": {"from": "Hf0.5Zr0.5O2, stress-free", "the polar phase's mean static permittivity": {"r²SCAN+rVV10": 0.2, "r²SCAN": 0.3, "PBEsol": 0.2, "LDA": 0.3, "HSE06": 0.4, "methods_agree_on_the_sign": "too close to tell"}, "the polar phase's e33, in C/m²": {"r²SCAN+rVV10": 0.06, "r²SCAN": 0.01, "PBEsol": 0.03, "LDA": 0.05, "HSE06": -0.02, "methods_agree_on_the_sign": "no"}, "the polar phase's d33 with its plane clamped, in pm/V": {"r²SCAN+rVV10": 0.14, "r²SCAN": -0.03, "PBEsol": 0.06, "LDA": 0.15, "HSE06": -0.17, "methods_agree_on_the_sign": "no"}, "the tetragonal phase's mean static permittivity": {"r²SCAN+rVV10": -23.1, "r²SCAN": -38.3, "PBEsol": -26.1, "LDA": -8.0, "HSE06": -31.3, "methods_agree_on_the_sign": "yes"}, "the monoclinic phase's mean static permittivity": {"r²SCAN+rVV10": -0.2, "r²SCAN": -0.1, "PBEsol": 0.2, "LDA": 0.0, "HSE06": 0.0, "methods_agree_on_the_sign": "too close to tell"}}, "r²SCAN+rVV10_structure_of_the_polar_phase": {"cell_A": [[10.49, 0.0, 0.0], [0.0, 10.075, 0.0], [0.0, 0.0, 10.14]], "fractional_positions": {"Al": "0.9474 0.9703 0.9674", "Hf": "0.9852 0.9910 0.5030; 0.0188 0.7609 0.2491; 0.9827 0.4948 0.5061; 0.0132 0.2576 0.7523; 0.7360 0.7572 0.4980; 0.7338 0.2616 0.5041; 0.5166 0.7554 0.7481; 0.5184 0.7598 0.2521; 0.4903 0.4936 0.9991; 0.4846 0.4911 0.5002; 0.5189 0.2630 0.7502; 0.2672 0.9892 0.2554; 0.2318 0.7601 0.0048; 0.2336 0.7600 0.5049; 0.2537 0.2626 0.9905", "Zr": "0.0102 0.7581 0.7542; 0.9855 0.4874 0.0001; 0.0128 0.2639 0.2674; 0.7593 0.9959 0.7420; 0.7747 0.9917 0.2431; 0.7335 0.7506 0.9974; 0.7681 0.4929 0.2531; 0.7399 0.2578 0.0010; 0.4846 0.9907 0.0004; 0.4854 0.9890 0.5019; 0.5199 0.2573 0.2515; 0.2609 0.9935 0.7558; 0.2635 0.4987 0.7490; 0.2664 0.4946 0.2479; 0.2364 0.2585 0.5020", "Sc": "0.7665 0.4910 0.7498", "O": "0.8519 0.8580 0.8668; 0.8835 0.8546 0.6194; 0.8679 0.8551 0.3687; 0.8957 0.8547 0.1112; 0.9317 0.5921 0.8294; 0.8192 0.5919 0.5696; 0.9359 0.5908 0.3242; 0.8185 0.5873 0.0739; 0.8723 0.3492 0.8776; 0.8833 0.3536 0.6264; 0.8677 0.3565 0.3808; 0.8892 0.3529 0.1302; 0.9327 0.0846 0.8170; 0.8173 0.0908 0.5663; 0.9390 0.0891 0.3230; 0.8494 0.0920 0.0631; 0.6066 0.8941 0.8715; 0.6335 0.8900 0.6219; 0.6182 0.8951 0.3732; 0.6415 0.8918 0.1223; 0.6785 0.6574 0.8220; 0.5673 0.6598 0.5676; 0.6842 0.6599 0.3209; 0.5671 0.6585 0.0752; 0.6173 0.3904 0.8787; 0.6315 0.3946 0.6257; 0.6176 0.3929 0.3775; 0.6393 0.3931 0.1259; 0.6814 0.1588 0.8232; 0.5706 0.1562 0.5759; 0.6909 0.1604 0.3189; 0.5761 0.1525 0.0756; 0.3571 0.8602 0.8780; 0.3823 0.8557 0.6282; 0.3677 0.8530 0.3777; 0.3906 0.8573 0.1268; 0.4318 0.5936 0.8230; 0.3194 0.5914 0.5707; 0.4346 0.5894 0.3188; 0.3173 0.5874 0.0688; 0.3710 0.3621 0.8702; 0.3845 0.3558 0.6239; 0.3660 0.3570 0.3726; 0.3934 0.3560 0.1200; 0.4260 0.1014 0.8301; 0.3173 0.0907 0.5766; 0.4349 0.0908 0.3244; 0.3074 0.0926 0.0770; 0.0946 0.8924 0.8962; 0.1321 0.8947 0.6336; 0.1173 0.8931 0.3837; 0.1477 0.8810 0.1407; 0.1817 0.6654 0.8238; 0.0712 0.6577 0.5777; 0.1855 0.6583 0.3278; 0.0752 0.6440 0.0834; 0.1216 0.3952 0.8760; 0.1329 0.3924 0.6269; 0.1163 0.3980 0.3779; 0.1362 0.3558 0.1235; 0.1747 0.1570 0.8352; 0.0679 0.1581 0.5739; 0.1809 0.1571 0.3224"}}, "notes_on_the_results": {"doubts": ["In every method the tetragonal cell has distorted with the cell's own period, and only 50 to 72% of the Hf and Zr that could have eight bonds keep them. That can halve its permittivity."]}, "run_times": ["one phase's search with PET-MAD, and its r²SCAN+rVV10 relaxations in our DFT code, 6 runs (95 atoms): 765 to 1,635 s each on 8 vCPUs (AMD EPYC, Intel Xeon).", "r²SCAN+rVV10 relaxations and responses to fields and strains, for 3 phases, in our DFT code (95 atoms): 6,881 s on 16 vCPUs (Intel Xeon Platinum 8488C).", "the phases relaxed again in r²SCAN, in our DFT code, with steps from PET-MAD (95 atoms): 299 s on 8 vCPUs (Intel Xeon).", "r²SCAN relaxations and responses to fields and strains, for 3 phases, in our DFT code (95 atoms): 3,299 s on 16 vCPUs (Intel Xeon).", "the phases relaxed again in PBEsol, in our DFT code, with steps from PET-MAD (95 atoms): 175 s on 8 vCPUs (Intel Xeon).", "PBEsol relaxations and responses to fields and strains, for 3 phases, in our DFT code (95 atoms): 1,536 s on 16 vCPUs (Intel Xeon).", "the phases relaxed again in LDA, in our DFT code, with steps from PET-MAD (95 atoms): 452 s on 8 vCPUs (Intel Xeon).", "LDA relaxations and responses to fields and strains, for 3 phases, in our DFT code (95 atoms): 1,023 s on 16 vCPUs (AMD EPYC).", "HSE06 relaxations and responses to fields and strains, for 3 phases, in our DFT code (95 atoms): 14,477 s on 16 vCPUs (AMD EPYC)."]}